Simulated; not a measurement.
{"formula": "CsV2Cl6", "space_group": "C2/m", "property": "band gap", "method": {"name": "HSE06, without phonons or spin–orbit coupling", "program": "dft", "known_error": "In our tests on 44 magnetic insulators of 3d metals, HSE06 missed the measured gap, mostly an edge of absorption, by 0.7 eV on average, and was usually too wide."}, "notes": ["The least direct gap is taken within one spin.", "HSE06's band edges were sought on its k-mesh, at points where the ground state's bands lie at or near their edges, and where its own levels pointed to a narrower gap. So a place that symmetry doesn't fix is usually taken from those bands, and is only rough.", "HSE06 can hold up moments and open a false gap in a compound that is really a metal, as many with one d electron or a mixed valence are.", "Coordinates of k are in the reciprocal axes of the conventional cell.", "The remaining notes are on the crystal's structure and ground state.", "r²SCAN+U+rVV10 can choose the wrong magnetic order, or give one to a crystal that really has none.", "With a U, an order of the d orbitals can distort a crystal far more than it really does."], "caution": "Some of these results are doubtful; see the notes after them.", "structure": {"cell": {"a": 6.28, "b": 10.922, "c": 7.808, "beta": 90.19}, "sites": [["Cs", "2a", 0, 0, 0], ["V", "4h", 0, 0.3335, 0.5], ["Cl", "4i", 0.3722, 0, 0.3203], ["Cl", "8j", 0.1814, 0.1818, 0.6762]], "relaxed_in": "r²SCAN+U+rVV10 (U = 1 eV on V)", "starting_structure": "a calculated one from the Alexandria database"}, "values": {"band_gap_eV": 1.03, "gap_type": "indirect, but nearly direct", "valence_top_at": "near k = (0.4, 0, −0.29)", "conduction_bottom_at": "Γ", "least_direct_gap_eV": 1.06, "least_direct_gap_at": "near k = (0.33, 0.07, −0.44)", "sizes_of_the_largest_moments_within_atomic_spheres_μB": {"V": 2.42}}, "ground_state": {"method": "r²SCAN+U+rVV10", "program": "dft", "energy_above_hull_meV_per_atom": 44, "band_gap_eV": 0.0, "magnetic_order": "ferromagnetic", "kind_of_order_is_decided_in_this_method": false}, "notes_on_the_results": {"notes": ["Both edges belong to the majority spin.", "HSE06's state is the lower of two that were found with the d or f orbitals filled differently, by 11 meV per atom.", "The structure was relaxed as a metal's, since r²SCAN+U+rVV10 leaves it no gap.", "The remaining notes are on the crystal's structure and ground state.", "The crystal's structure is within 0.1 Å of space group P-31m.", "The crystal's relaxation began in space group P-31m with 9 atoms in the primitive cell, and didn't keep that symmetry.", "The magnetic order is undecided, since the lowest states are too close to rank with confidence.", "The crystal comes out as a metal with its U, which suits insulators: a U favours moments, and an order of charges or orbitals that would open a gap can be missed."]}, "run_times": {"this_property": ["HSE06 single point with band energies (9 atoms, 75 k-points, bands at 9 k-points, spin-polarised): 74 s on 16 vCPUs (Intel Xeon).", "HSE06 single point with band energies, 2 runs (9 atoms, 75 k-points, spin-polarised): 89 s (bands at 9 k-points) and 1.9 min (bands at 16 k-points) on 32 vCPUs (Intel Xeon).", "PBEsol+U single point, 2 runs (9 atoms, 12 k-points, spin-polarised): 10 s each on 4 vCPUs (Intel Xeon).", "PBEsol+U search for the lowest filling of the orbitals (9 atoms, 12 k-points, spin-polarised, light settings): 1.7 min on 4 vCPUs (Intel Xeon).", "Together these used 2.3 vCPU-hours."]}}